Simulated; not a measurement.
{"formula": "Zr7Ru3", "space_group": "P6_3mc", "property": "Bader charges", "method": {"name": "r²SCAN, with Bader's analysis of the density", "program": "our DFT code", "known_error": "In our tests on over 100 crystals, our DFT code's and VASP's mean charges of an element differed by 0.01 e in the median, and by about 0.3 e at most, in perchlorates, where our DFT code's match a calculation with all the electrons."}, "notes": ["Sites are numbered by element in the order of the structure's list, and are given only where an element's atoms differ by 0.05 e or more.", "A Bader charge is not an oxidation state: in a salt it's usually smaller, and in an alloy it also counts how the atoms share the space.", "Our own script averages the atoms' charges, and gives any maximum of the density on a bond between two like atoms of a non-metal or metalloid to those atoms.", "Electrons between the atoms, as in an electride, count as an atom's unless the density has a maximum there."], "structure": {"cell": {"a": 9.11, "c": 5.742}, "sites": [["Zr", "2b", "1/3", "2/3", 0], ["Zr", "6c", 0.1283, 0.8717, 0.2062], ["Zr", "6c", 0.4634, 0.5366, 0.4921], ["Ru", "6c", 0.1887, 0.8113, 0.7456]], "relaxed_in": "r²SCAN", "starting_structure": "a calculated one from the Alexandria database"}, "values": {"mean_charges_e": {"Zr": 1.01, "Ru": -2.36}, "charges_of_unlike_sites_e": {"Zr1": 0.93, "Zr2": 1.17, "Zr3": 0.88}, "mean_basin_volumes_Å3": {"Zr": 17.9, "Ru": 26.9}}, "ground_state": {"method": "r²SCAN", "program": "our DFT code", "energy_above_hull_meV_per_atom": 93, "magnetic_order": "none"}, "run_times": {"this_property": ["Our DFT code, r²SCAN single point with Bader charges (20 atoms, 324 k-points): 57 s on 16 vCPUs (Intel Xeon)."]}}